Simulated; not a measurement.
{"formula": "AgC4NH3I", "space_group": "P-1", "property": "Bader charges", "method": {"name": "r²SCAN+rVV10, with Bader's analysis of the density", "program": "our DFT code", "known_error": "In our tests on over 100 crystals, our DFT code's and VASP's mean charges of an element differed by 0.01 e in the median, and by about 0.3 e at most, in perchlorates, where our DFT code's match a calculation with all the electrons."}, "notes": ["Sites are numbered by element in the order of the structure's list, and are given only where an element's atoms differ by 0.05 e or more.", "A Bader charge is not an oxidation state: in a salt it's usually smaller, and in an alloy it also counts how the atoms share the space.", "Our own script averages the atoms' charges, and gives any maximum of the density on a bond between two like atoms of a non-metal or metalloid to those atoms.", "The values leave out spin–orbit coupling.", "The remaining notes are on the crystal's structure and ground state.", "r²SCAN+rVV10 puts Cu's and Ag's filled d levels too high, so such a compound's gap is typically 0.6 to 1.1 eV too narrow, and can close.", "With spin–orbit coupling a gap in r²SCAN+rVV10 is usually too narrow, so it needn't be nearer the real one than the gap without."], "values": {"mean_charges_e": {"Ag": 0.39, "C": 0.26, "N": -1.3, "H": 0.09, "I": -0.42}, "charges_of_unlike_sites_e": {"C1": 0.51, "C2": -0.03, "C3": 0.59, "C4": -0.02}, "mean_basin_volumes_Å3": {"Ag": 21.7, "C": 10.0, "N": 13.7, "H": 6.5, "I": 45.3}}, "structure": {"cell": {"a": 4.575, "b": 7.51, "c": 9.353, "alpha": 65.8, "beta": 75.42, "gamma": 78.36}, "sites": [["Ag", "2i", 0.2134, 0.333, 0.0481], ["C", "2i", 0.0077, 0.9244, 0.5763], ["C", "2i", 0.2577, 0.7776, 0.5905], ["C", "2i", 0.4413, 0.9403, 0.3106], ["C", "2i", 0.4732, 0.7851, 0.4571], ["N", "2i", 0.2117, 0.0808, 0.2935], ["H", "2i", 0.2758, 0.6625, 0.7065], ["H", "2i", 0.3308, 0.3245, 0.5376], ["H", "2i", 0.3869, 0.0498, 0.7956], ["I", "2i", 0.185, 0.6751, 0.134]], "relaxed_in": "r²SCAN+rVV10", "starting_structure": "a calculated one from the Open Quantum Materials Database"}, "ground_state": {"method": "r²SCAN+rVV10", "program": "our DFT code", "energy_above_hull_meV_per_atom": 202, "magnetic_order": "none"}, "run_times": {"this_property": ["Our DFT code, r²SCAN+rVV10 single point with Bader charges (20 atoms, 160 k-points): 18 s on 16 vCPUs (AMD EPYC)."]}}